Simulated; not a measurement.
{"subject": "Segregation of Ru in place of Al to the coincidence interface of Al-terminated θ-CuAl2(001) with Ti(0001)", "series": ["Guests in place of Al at the coincidence interface of Al-terminated θ-CuAl2(001) with Ti(0001), in which the guest changes", "Ru in place of Al at the interfaces of CuAl2 (θ phase), in which the other material or the faces that meet changes"], "method": "Plane-wave PAW r²SCAN, at a cutoff of 450 eV, with no spin–orbit coupling, zero-point energy or entropy. The periodic cell has 150 sites and one guest for every 1.08 nm² of the interface, 8.5 Å from its images. Its size is fixed, and its second interface, whose atoms are held, is 12.4 Å away across the CuAl2. The learned potential PET-MAD proposed forms at the interface from 99 starts. r²SCAN relaxed 9 of those forms, mostly the likeliest to be lowest. The perfect crystal, in a cell of 96 sites, was searched likewise. Throughout, the perfect crystal included, the guest replaces one Al atom. It may prefer another sort of site, which isn't compared here. A guest beside a vacancy wasn't tried, and a large one may lie lower there. Nor was it tried on the sites of the Ti or inside that, where it may lie lower. Relaxations ran to 0.015 eV/Å, looser than the program's default, on 4 k-points with a Gaussian smearing of 0.25 eV. Each energy is a single point on 26 k-points, at a smearing of 0.15 eV, with a search for lower electronic states, extrapolated to no smearing. In those the program solves a few k-points and interpolates to the rest, which isn't its default, and the search's trials take a coarser mesh. The other cells' meshes are about as dense. The other methods are such single points on r²SCAN's lowest structures, scaled to their own volume of CuAl2: PBEsol (360 eV, lengths × 1.0011) and RPBE (360 eV, lengths × 1.0199). Neighbours are an element's atoms up to 1.25 times as far as its nearest. A Bader charge is left out where the program warned that the basins are ill-defined. A segregation energy is a form's energy less that of the guest's lowest form in the perfect crystal, so a negative one means that the interface binds it. Whether the guest would dissolve or precipitate isn't tested.", "known_errors": "In our tests on 6 cases at interfaces, twice the area moved the lowest segregation energy by 0.04 eV on average (8% of the mean size, and at most 0.11 eV), and the change in the work of separation by 0.07 eV on average (8% of the mean size, and at most 0.18 eV). Harder searches on other potentials found a form over 0.05 eV lower, in the bulk or at the interface, in none of 20 random cases, and on the faces in 4 of 20. None of those tests had a compound wire or SiO2. ", "lab_check": "Too few measurements could be compared to pass or fail our segregation energies at interfaces. Against the only one, a loosely measured enthalpy at Al's interface with Al₂O₃, r²SCAN bound the guest too weakly, by 57% of the measured size.", "clean_interface": {"method": "r²SCAN", "surface_cells_of_wire_and_partner": [3, 15], "angle_between_their_shortest_lattice_vectors_deg": 15.0, "wire_strain_percent": 0, "partner_principal_strains_percent": [0.1, -3.6], "wire_thickness_A": 12.4, "partner_thickness_A": 9.3, "wire_atoms_in_a_full_layer": 18, "wire_atoms_added_at_the_interface": 0, "wires_outer_layers": [{"atoms": 18, "spacing_from_the_partners_first_layer_A": 2.48}], "pairs_across_the_interface": {"Al-Ti": {"shortest_A": 2.63, "within_3.37_A": {"pairs_per_nm2": 43.5, "mean_A": 2.87}}, "Cu-Ti": {"shortest_A": 2.8, "within_3.5_A": {"pairs_per_nm2": 5.6, "mean_A": 2.9}}}, "work_of_separation_J_m2": 3.29, "parted_face": "The faces keep the interface's own arrangement or number of atoms, so they aren't both perfect.", "work_of_adhesion_against_a_perfect_face_J_m2": 3.26, "work_of_parting_one_layer_within_the_wire_J_m2": 2.17, "partner": "Every layer of it has distorted, by 0.51 to 0.76 Å.", "doubts": ["Some of these results are doubtful; see the notes after them."], "found_by": "learned potentials' searches over translations and the number of the wire's formula units, with the lowest forms relaxed in r²SCAN. The orientation and termination were chosen, and the interface was kept sharp.", "notes_on_the_results": {"doubts": ["It has an electronic state 0.10 eV a cell below the one in which it was relaxed."]}}, "doubts": ["Some of these results are doubtful; see the notes after them."], "in_the_perfect_crystal": [{"form": "in place of Al", "r²SCAN": {"site_without_the_guest": {"neighbours": "4 Cu at a mean 2.56 Å and 11 Al at a mean 3.04 Å", "Voronoi_volume_A3": 15.6}, "guest_to_neighbours_A": {"Al": [2.45, 2.78, 2.79, 2.87, 2.88, 2.89, 2.9, 2.98, 3.01], "Cu": [2.71, 2.72, 2.72, 2.74]}, "guest_Voronoi_volume_A3": 15.0, "largest_move_of_the_host_A": 0.24, "guest_Bader_charge_e": -1.53}}], "at_the_interface": [{"form": "in place of Al, 1.2 Å from the plane", "such_places_per_nm2": 0.93, "r²SCAN": {"site_without_the_guest": {"neighbours": "2 Cu at a mean 2.64 Å, 4 Ti at a mean 2.94 Å and 6 Al at a mean 2.87 Å", "Voronoi_volume_A3": 16.1}, "guest_to_neighbours_A": {"Ti": [2.43], "Al": [2.5, 2.56, 2.65, 2.65, 2.85, 3.02], "Cu": [2.82, 2.82, 3.02]}, "guest_Voronoi_volume_A3": 14.8, "largest_move_of_the_host_A": 0.36, "segregation_energy_eV": -1.17}}, {"form": "in place of Al, 1.3 Å from the plane", "such_places_per_nm2": 0.93, "r²SCAN": {"site_without_the_guest": {"neighbours": "2 Cu at a mean 2.60 Å, 3 Ti at a mean 2.81 Å and 6 Al at a mean 2.86 Å", "Voronoi_volume_A3": 16.1}, "guest_off_that_site_A": 0.4, "guest_to_neighbours_A": {"Ti": [2.44], "Al": [2.48, 2.54, 2.65, 2.65, 2.89, 2.92], "Cu": [2.8, 2.83, 2.96]}, "guest_Voronoi_volume_A3": 14.8, "largest_move_of_the_host_A": 0.37, "guest_Bader_charge_e": -2.54, "segregation_energy_eV": -1.17}}, {"form": "in place of Al, 1.1 Å from the plane", "such_places_per_nm2": 0.93, "r²SCAN": {"site_without_the_guest": {"neighbours": "2 Cu at a mean 2.60 Å, 4 Ti at a mean 2.96 Å and 7 Al at a mean 2.92 Å", "Voronoi_volume_A3": 16.0}, "guest_off_that_site_A": 0.4, "guest_to_neighbours_A": {"Ti": [2.41, 3.01], "Al": [2.5, 2.54, 2.58, 2.65, 2.72, 2.84], "Cu": [2.7, 3.07, 3.11]}, "guest_Voronoi_volume_A3": 14.4, "largest_move_of_the_host_A": 0.64, "segregation_energy_eV": -1.1}}, {"form": "in place of Al, 1.1 Å from the plane", "such_places_per_nm2": 0.93, "r²SCAN": {"site_without_the_guest": {"neighbours": "2 Cu at a mean 2.58 Å, 7 Al at a mean 2.93 Å and 4 Ti at a mean 2.95 Å", "Voronoi_volume_A3": 16.0}, "guest_off_that_site_A": 0.46, "guest_to_neighbours_A": {"Al": [2.53, 2.57, 2.58, 2.6, 2.71, 2.98], "Ti": [2.59, 2.94, 3.15], "Cu": [2.69, 2.89, 3.2]}, "guest_Voronoi_volume_A3": 15.0, "largest_move_of_the_host_A": 0.45, "segregation_energy_eV": -0.76}}, {"form": "in place of Al, 1.0 Å from the plane", "such_places_per_nm2": 0.93, "r²SCAN": {"site_without_the_guest": {"neighbours": "2 Cu at a mean 2.56 Å, 6 Al at a mean 2.94 Å and 4 Ti at a mean 2.91 Å", "Voronoi_volume_A3": 16.4}, "guest_off_that_site_A": 0.53, "guest_to_neighbours_A": {"Al": [2.49, 2.49, 2.62, 2.74, 2.87, 2.94, 3.04], "Cu": [2.7, 2.79], "Ti": [2.71, 2.9, 3.26]}, "guest_Voronoi_volume_A3": 15.1, "largest_move_of_the_host_A": 0.87, "segregation_energy_eV": -0.66}}, {"form": "in place of Al, 1.0 Å from the plane (the tightest site)", "such_places_per_nm2": 0.93, "r²SCAN": {"site_without_the_guest": {"neighbours": "2 Cu at a mean 2.48 Å, 6 Al at a mean 2.84 Å and 4 Ti at a mean 2.75 Å", "Voronoi_volume_A3": 14.2}, "guest_to_neighbours_A": {"Ti": [2.5, 2.59, 2.66, 2.71], "Al": [2.54, 2.62, 2.63, 2.63, 2.8], "Cu": [2.61, 2.66]}, "guest_Voronoi_volume_A3": 13.2, "largest_move_of_the_host_A": 0.34, "segregation_energy_eV": -0.61}}, {"form": "in place of Al, 1.2 Å from the plane (the roomiest site)", "such_places_per_nm2": 0.93, "r²SCAN": {"site_without_the_guest": {"neighbours": "2 Cu at a mean 2.51 Å, 4 Al at a mean 2.81 Å and 4 Ti at a mean 2.92 Å", "Voronoi_volume_A3": 16.6}, "guest_off_that_site_A": 0.78, "guest_to_neighbours_A": {"Al": [2.4, 2.57, 2.76, 2.77, 2.9], "Ti": [2.48, 2.68, 3.04], "Cu": [2.59, 3.02, 3.11]}, "guest_Voronoi_volume_A3": 14.9, "largest_move_of_the_host_A": 0.75, "guest_Bader_charge_e": -2.35, "segregation_energy_eV": -0.58}}], "lowest_form": {"segregation_energy_eV": {"r²SCAN": -1.17, "PBEsol": -1.06, "RPBE": -1.07}, "agreement": "The methods agree on the sign. In r²SCAN, PBEsol and RPBE the interface binds the guest. They span 0.11 eV, or 9% of the largest."}, "cohesion": {"method": "The cell is parted between its two materials by 13 Å of vacuum, with a dipole correction, and relaxed. The change in the work of separation is the guest's energy on the faces less that in its lowest form at the interface (Rice and Wang's measure), so a positive one strengthens it and a negative one embrittles it. This is ideal brittle parting, with no plasticity, and it matters only as far as the guest gathers there. r²SCAN relaxed 9 of the potential's forms on the faces. The two materials stay joined at the cell's second interface.", "lab_check": "This sort missed its lab check, of the sign of a guest's effect on adhesion. With the guest in the lowest form that counted on either face, r²SCAN (in some cases r²SCAN+rVV10) had the right sign in 12 of 13 cases where it lowers a measured adhesion, and in 6 of 11 where it raises one (3 of 11 before we found values on oxides' faces unsound, and stopped counting them). With the guest kept on the wire's face those were 9 of 13 and 9 of 11. Most of the measurements are loose, and a bare face can be far more reactive than a real one.", "doubts": ["Some of these results are doubtful; see the notes after them."], "with_the_guest_on_the_face_of_the_wire": {"form": "in place of Al, 2.4 Å beneath the outermost plane of the face of CuAl2", "r²SCAN": {"site_without_the_guest": {"neighbours": "4 Cu at a mean 2.58 Å and 11 Al at a mean 3.00 Å", "Voronoi_volume_A3": 15.1}, "guest_off_that_site_A": 0.32, "guest_to_neighbours_A": {"Al": [2.45, 2.68, 2.69, 2.72, 2.72, 2.92, 2.93, 3.0, 3.01], "Cu": [2.66, 2.66, 2.8, 2.81]}, "guest_Voronoi_volume_A3": 14.4, "largest_move_of_the_host_A": 0.34, "change_in_work_function_eV": 0.15, "segregation_energy_eV": -0.32}, "change_in_work_of_separation_eV_per_guest": {"r²SCAN": 0.85}, "at_this_coverage": {"r²SCAN": {"J_m2": 0.13, "percent_of_the_clean_work": 3.8}}}, "with_the_guest_on_the_face_of_the_other_material": {"form": "1.3 Å beyond the outermost plane of the face of Ti, with one Al site left empty on the other face", "r²SCAN": {"site_without_the_guest": {"neighbours": "2 Cu at a mean 2.46 Å and 7 Al at a mean 2.97 Å"}, "guest_to_neighbours_A": {"Ti": [2.24, 2.34, 2.61, 2.77]}, "largest_move_of_the_host_A": 0.29, "change_in_work_function_eV": -0.02, "segregation_energy_eV": 0.08}, "change_in_work_of_separation_eV_per_guest": {"r²SCAN": 1.24, "PBEsol": 1.27, "RPBE": 0.83}, "at_this_coverage": {"r²SCAN": {"J_m2": 0.18, "percent_of_the_clean_work": 5.6}}, "agreement": "The methods agree on the sign. In r²SCAN, PBEsol and RPBE it raises the work of this parting, which isn't the easiest. They span 0.44 eV, or 35% of the largest."}, "notes_on_the_results": {"doubts": ["In r²SCAN, PBEsol and RPBE, on the faces, the cell without the guest is magnetic, and the guest can change its moments.", "The clean CuAl2 parts more easily within itself, so this isn't where the joint would break, and its own atoms may also gain by staying on the other face.", "So its faces are metastable, and the value of a guest that disturbs them is unsure by up to about 0.3 eV."]}}, "structure": {"about": "The lowest form at the interface, relaxed in r²SCAN, in Å, from the guest outwards. The interface is normal to z.", "cell": [[6.001, 6.001, 0.0], [-12.001, 6.001, 0.0], [-1.724, -0.366, 21.631]], "atoms": "Ru 0.00 0.00 0.00; Ti -1.62 0.25 1.79; Al 1.98 -1.49 0.33; Al -0.68 -1.05 -2.24; Al 1.43 0.71 -2.12; Al 2.31 1.21 0.51; Cu -2.71 -0.10 -0.76; Cu 0.57 2.66 -0.74; Al -1.40 1.69 -1.82; Cu 0.29 -2.86 -0.92; Al -2.03 -2.23 0.16; Ti -0.05 -2.43 1.91; Ti 1.42 -0.39 2.72; Ti 0.32 2.36 2.01; Cu 3.70 -0.28 -0.93; Al -3.42 2.16 0.16; Al 2.55 -2.29 -2.24; Al -1.47 3.90 0.23; Cu -2.66 -0.10 -3.30; Cu 0.42 2.82 -3.23; Al -0.57 0.80 -4.43; Ti -0.71 -0.95 4.41; Cu 0.38 -3.11 -3.34; Ti 4.16 -0.69 1.95; Ti -2.41 2.96 2.66; Al 1.95 -4.25 0.29; Al -3.61 -2.12 -2.13; Ti 2.67 -2.98 2.48; Ti -3.37 -1.81 2.79; Cu 3.45 -0.19 -3.32; Al 1.36 -1.08 -4.50; Al -4.66 -1.24 0.34; Ti -0.94 1.69 4.65; Ti 3.87 1.97 2.60; Ti -4.46 0.86 2.30; Ti 1.78 1.48 4.54; Al 4.34 -2.69 0.15; Al -4.65 0.81 -2.09; Al 4.30 1.95 -2.21; Al -1.69 -2.18 -4.54; Al 5.15 1.32 0.31; Al -0.54 4.87 -2.13; Al 2.47 1.87 -4.48; Al -3.45 3.75 -2.15; Ti -3.11 0.18 4.63; Ti 0.42 -3.42 4.52; Ti 2.58 -1.90 4.95; Ti 0.58 3.83 4.63; Al -3.53 1.90 -4.55; Al -1.60 3.80 -4.51; Al 5.55 -1.15 -2.33; Ti 4.24 0.30 4.64; Cu -5.52 2.88 -0.88; Cu -2.61 -0.12 -5.73; Cu 0.42 2.83 -5.64; Ti -2.19 -3.04 5.20; Al 4.49 -4.20 -2.17; Cu 0.39 -3.16 -5.72; Al -4.67 -1.09 -4.49; Al -6.54 0.76 0.28; Al 2.46 -4.10 -4.54; Ti 1.10 -0.38 6.52; Cu 3.46 -0.17 -5.71; Al 4.39 -2.26 -4.58; Ti -5.32 3.58 2.04; Ti -2.96 5.77 1.91; Ti -4.35 2.61 4.57; Ti -6.41 -0.96 2.43; Al 1.39 0.67 -6.76; Al 6.90 -0.76 0.00; Al -0.60 -1.14 -6.89; Ti -2.02 4.91 4.59; Ti 6.53 0.57 2.57; Cu -5.53 2.81 -3.37; Ti 2.86 -4.65 4.62; Al 5.48 0.80 -4.53; Cu -2.59 5.83 -3.33; Ti 5.19 -2.22 4.49; Al -1.49 1.80 -6.86; Ti -1.52 -0.05 7.18; Ti 0.71 2.22 7.06; Al 2.42 -2.19 -6.84; Ti -0.35 -2.52 7.14; Ti -5.78 0.40 5.02; Al 7.34 0.87 -2.22; Ti -2.45 3.08 6.70; Ti -7.05 1.65 2.88; Al -3.56 -2.16 -6.77; Ti -3.71 -1.60 6.86; Ti 3.24 1.06 7.21; Al -6.54 0.80 -4.58; Ti -4.02 1.04 7.14; Ti 2.12 -3.73 7.14; Al 4.35 1.87 -6.91; Ti 4.38 -1.35 7.02; Cu 0.63 2.56 -8.01; Al -4.62 0.74 -7.05; Cu -5.54 2.79 -5.79; Cu -2.45 -0.13 -8.18; Al -3.47 3.77 -6.85; Cu -2.55 5.82 -5.73; Al -0.54 4.73 -7.12; Cu 0.34 -3.11 -8.11; Cu -8.67 -0.11 -0.88; Al 7.39 -1.13 -4.56; Cu 3.40 -0.18 -8.12; Al 5.46 -1.17 -6.88; Ti 7.34 -0.77 4.94; Ti 5.95 0.80 6.83; Al 4.37 -4.10 -6.94; Ti 1.24 0.69 9.12; Ti 2.30 -1.78 8.90; Ti -1.37 1.77 9.16; Ti -5.11 3.47 7.18; Ti -6.34 -1.36 7.15; Ti -2.47 -2.98 9.01; Al -2.79 2.45 -9.09; Ti -0.69 -1.09 9.75; Ti -3.42 -0.37 9.38; Ti -7.28 1.98 6.60; Al -1.00 -1.40 -9.88; Cu -0.84 1.11 -9.93; Al 2.27 -1.99 -9.60; Ti 0.42 -3.88 9.32; Al 7.40 0.83 -6.86; Al 1.67 1.27 -9.93; Cu 2.54 3.71 -9.22; Cu -5.52 2.91 -8.20; Ti 0.83 3.39 9.74; Ti -1.95 4.50 9.36; Al -0.03 3.52 -10.03; Ti 4.37 -0.05 9.81; Ti 4.97 -2.76 9.13; Al 5.84 0.41 -9.03; Ti -6.12 0.66 8.87; Ti -4.12 2.50 9.80; Al -3.73 0.02 -10.27; Cu 0.52 -3.37 -10.43; Cu 3.66 -0.24 -10.45; Ti 3.14 -4.83 9.64; Al -6.46 0.68 -9.22; Al 4.19 2.12 -10.29; Ti -8.83 -0.24 7.12; Al 2.58 -4.84 -10.03; Ti 7.07 -0.59 9.07; Al 5.08 -2.23 -10.18; Cu -1.91 5.09 -10.30; Cu -4.92 2.17 -10.42; Cu 9.35 -0.16 -8.11; Al 7.72 -1.42 -10.04"}, "notes_on_the_results": {"doubts": ["In r²SCAN, at the interface, the cell without the guest is magnetic, which may be an artefact."]}, "run_times": ["relaxations with the learned potential PET-MAD, which propose the guest's sites, 3 runs (96 to 150 atoms): 46 to 699 s each on 16 vCPUs (AMD EPYC, Intel Xeon).", "r²SCAN relaxation, 9 runs (96 to 150 atoms): 84 to 1,364 s each on 8 vCPUs (AMD EPYC, AMD EPYC 9755, Intel Xeon, Intel Xeon 6975P-C).", "r²SCAN single point, with a search for lower electronic states, in the DFT code (96 atoms): 375 s on 8 vCPUs (AMD EPYC).", "r²SCAN single point, with a search for lower electronic states, in the DFT code, 19 runs (96 to 150 atoms): 23 to 314 s each on one H100.", "PBEsol stresses of the perfect crystal, for its lattice, in the DFT code (6 atoms): 51 s on 16 vCPUs (AMD EPYC).", "PBEsol single point, with a search for lower electronic states, in the DFT code, 2 runs (96 atoms): 158 to 179 s each on 8 vCPUs (AMD EPYC).", "RPBE stresses of the perfect crystal, for its lattice, in the DFT code (6 atoms): 49 s on 16 vCPUs (AMD EPYC).", "RPBE single point, with a search for lower electronic states, in the DFT code, 2 runs (96 atoms): 138 to 200 s each on 8 vCPUs (AMD EPYC).", "r²SCAN relaxation, in which at least one calculation stopped for want of memory, 16 runs: 338 to 2,432 s each on 8 vCPUs (AMD EPYC 9755, Intel Xeon, Intel Xeon 6975P-C).", "r²SCAN relaxation, 26 runs (150 atoms): 28 to 67 s each on one H100.", "r²SCAN single point, with a search for lower electronic states, in the DFT code (150 atoms): 2,812 s on 16 vCPUs (AMD EPYC).", "r²SCAN relaxation, 4 runs (150 atoms): 1,210 to 3,133 s each on 16 vCPUs (AMD EPYC, Intel Xeon 6975P-C, Intel Xeon Platinum 8488C).", "PBEsol single point, with a search for lower electronic states, in the DFT code, 4 runs (150 atoms): 21 to 80 s each on one H100.", "PBEsol single point, with a search for lower electronic states, in the DFT code (150 atoms): 480 s on 16 vCPUs (AMD EPYC).", "RPBE single point, with a search for lower electronic states, in the DFT code, 4 runs (150 atoms): 28 to 119 s each on one H100.", "RPBE single point, with a search for lower electronic states, in the DFT code (150 atoms): 1,180 s on 16 vCPUs (Intel Xeon).", "r²SCAN single point, with a search for lower electronic states, in the DFT code (150 atoms): 88 s on one H200.", "PBEsol single point, with a search for lower electronic states, in the DFT code (150 atoms): 78 s on one H200.", "RPBE single point, with a search for lower electronic states, in the DFT code (150 atoms): 129 s on one H200."]}